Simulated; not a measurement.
{"formula": "Sr6Y2Ga4O15", "space_group": "C2", "property": "point defect", "of": {"defect": "Ga vacancy", "site": ["Ga", "4c", 0.0124, 0.51, 0.2348]}, "method": {"name": "r²SCAN supercell at one k-point, searched from several starting structures in PBEsol, corrected for its size, and set against HSE06's band edges", "program": "VASP 6.6.1, with our DFT code for the band edges and the permittivity, and pydefect 0.10.1 for the correction"}, "notes": ["Only the nearest neighbours are listed, so longer bonds may be left out.", "The remaining notes are on the crystal's structure and ground state.", "The gap in r²SCAN is typically 20 to 30% too narrow, by our tests."], "caution": "Some of these results are doubtful; see the notes after them.", "values": {"stable_charges": null, "transition_levels": null, "formation_energy_with_fermi_level_at_valence_band_top_eV": null, "formation_energy_with_fermi_level_in_mid_gap_eV": null}, "structure": {"cell": {"a": 17.705, "b": 5.808, "c": 7.825, "beta": 90.61}, "sites": [["Sr", "2a", 0, 0, 0], ["Sr", "2b", 0, 0.9406, 0.5], ["Sr", "4c", 0.1581, 0.5839, 0.97], ["Sr", "4c", 0.1764, 0.562, 0.503], ["Y", "4c", 0.1569, 0.0553, 0.2458], ["Ga", "4c", 0.0124, 0.51, 0.2348], ["Ga", "4c", 0.1898, 0.0695, 0.7585], ["O", "2a", 0, 0.5402, 0], ["O", "4c", 0.0404, 0.2116, 0.2696], ["O", "4c", 0.0738, 0.6372, 0.6862], ["O", "4c", 0.0919, 0.718, 0.2659], ["O", "4c", 0.1356, 0.0378, 0.9558], ["O", "4c", 0.1631, 0.0563, 0.5302], ["O", "4c", 0.2331, 0.3515, 0.2222], ["O", "4c", 0.2378, 0.3517, 0.7705]], "relaxed_in": "r²SCAN", "starting_structure": "a guess, made by putting other elements into another crystal's structure, and relaxing or resizing it with learned potentials"}, "ground_state": {"method": "r²SCAN", "program": "our DFT code", "energy_above_hull_meV_per_atom": 0, "magnetic_order": "none"}, "notes_on_the_results": {"notes": ["Charges from +3 to −3 were calculated, in a supercell of 81 atoms whose images lie 9.7 Å apart. There, at one mean-value k-point, away from Γ, VASP relaxed 64 defect structures with PBEsol, and then, with r²SCAN, the best at each charge that the defect held. A relaxation stops, often at its first step in the second functional, once it is predicted to gain under 4 meV more in the first or 8 meV in the second, and that gain is counted. One that runs out of steps may have up to 50 meV left. The size correction (after Kumagai and Oba) uses a static permittivity of 14 to 26 by axis. Of two sites it is on the one that is lowest at a charge of −3, by 0.15 eV in PBEsol. Its other charges were started only there, and on another site its levels may differ.", "The band edges are HSE06's, by our DFT code, 5.2 eV apart. Aligned by the mean electrostatic potential, HSE06's valence-band top lies 0.77 eV below r²SCAN's, and its conduction-band bottom 0.23 eV above r²SCAN's, whose gap is 4.23 eV with the supercell's settings. Unless it is said below, a deep level stays put while those edges move, so its depth changes by that edge's shift.", "The defect's levels aren't settled, since at a charge of +3, +2 and +1 the whole cell rearranged. Started from the same rearrangement, the perfect supercell gains nothing that matters in PBEsol, so the rearrangement is the defect's own, and reaches too far for this cell.", "The study goes on without counting those runs of the defect, so none of the numbers below is settled. As the Fermi level rises through the gap, the defect's charge goes from +3 to +2, then 0, then −3. (+3/+2) lies 1.33 eV above the valence-band top and 3.90 eV below the conduction-band bottom. (+2/0) lies 1.59 eV above the valence-band top and 3.64 eV below the conduction-band bottom. It takes more than one electron at once (negative U), and there the charge +1 lies 0.13 eV higher. (0/−3) lies 2.02 eV above the valence-band top and 3.22 eV below the conduction-band bottom. It takes more than one electron at once (negative U), and there the charge −1 lies 0.11 eV higher and −2 lies 0.16 eV higher.", "At a charge of −3, one O atom nearby moves 1.1 Å away from the site, and then has 1 Ga at 1.96 Å and 4 Sr at 2.45 to 2.66 Å. At a charge of 0, with one unpaired electron and 90% of the atoms' spin on three O, one O atom nearby moves 2.5 Å, into the empty site, and then has 1 O at 1.39 Å. At a charge of +2, with one unpaired electron and 73% of the atoms' spin on two O, one O atom nearby moves 2.3 Å, into the empty site, and then has 1 O at 1.39 Å, while one other O atom moves 1.9 Å, and 4 atoms have between them formed 2 O–O bonds of 1.39 to 1.44 Å. At a charge of +3, one O atom nearby moves 2.2 Å, into the empty site, and then has 2 O at 1.41 to 1.57 Å, while one other O atom moves 1.8 Å, and 4 atoms have between them formed 3 O–O bonds of 1.40 to 1.57 Å.", "Formation energy, not settled: 2.08 eV with the Fermi level in mid-gap (−0.64 eV at the valence-band top and −5.77 eV at the conduction-band bottom), under the conditions of growth that favour the defect most, with a chemical potential, counted from the element at 0 K, of −4.13 eV for Ga, in equilibrium with O₂ gas at 1000 K and 1 bar, solid SrY₂O₄ from the Materials Project and solid SrO from the Materials Project. Under the conditions that favour it least, it costs 4.10 eV more. Where the energy is below zero, the defect would form until it had moved the Fermi level.", "At a charge of 0 the defect can capture an electron from the conduction-band bottom, which frees 3.10 eV. Its luminescence isn't settled, since its levels aren't, so these numbers are only for information. The atoms then move, by 4.0 amu^½ Å in mass-weighted distance, and give 1.33 eV to phonons, so the emission peaks at 1.77 eV. Of that relaxation, 0.42 eV is the correction for the cell's size, mostly for the ions' polarisation beyond it. The motion and its forces are only those within the cell. By the forces that set off that motion, the phonons' mean energy is 68 meV, and so the Huang–Rhys factor is 20. That makes the band 0.71 eV wide at half its height in the cold, and 0.76 eV at 300 K. The two states' parabolas cross 0.59 eV up, which is the classical barrier to capture without light. Any error in HSE06's gap passes into these energies. This capture is at the level (0/−1), 2.13 eV above the valence-band top and 3.10 eV below the conduction-band bottom. That isn't among the levels above, since the state at a charge of −1 misses being stable by 0.11 eV where it comes nearest. In that state, one O atom nearby moves 2.4 Å, into the empty site, and then has 1 O at 1.50 Å.", "At a charge of +3, +2 and +1 at least one starting structure didn't settle, or rearranged the whole cell, and is left out. At a charge of −1 or above, the vacancy's holes can bond the anions around it in many ways. So further starting structures brought those anions together, or moved one towards the empty site. The most promising new structures, if any, were also relaxed in r²SCAN, and count where it finds them clearly lower. A still lower one isn't ruled out.", "These further numbers aren't settled. States at a charge of +3, +2 and +1 aren't counted, since the whole cell rearranged. If they are counted, then by r²SCAN's own states, at +3, +2, +1, 0, −1, −2 and −3, (+3/+2) lies 1.03 eV above the valence-band top, (+2/+1) lies 1.64 eV above the valence-band top and (+1/−3) lies 2.09 eV above the valence-band top."], "on_the_method": {"known_error": "This sort of defect wasn't checked systematically, but donors' levels deeper than 0.1 eV were 0.4 eV from measured ones on average, and anion vacancies' 0.6 eV; formation energies were 0.5 eV off for Schottky and Frenkel pairs, nearly all in halides, and a like calculation of neutral oxygen vacancies was 0.8 eV off."}}, "run_times": {"this_property": ["Our DFT code, r²SCAN single point (27 atoms, 24 k-points): 29 s on 4 vCPUs (AMD EPYC).", "Our DFT code, HSE06 single point with band energies (27 atoms, 15 k-points, bands at 2 k-points): 1.8 min on 16 vCPUs (AMD EPYC).", "Our DFT code, r²SCAN single point with band energies (27 atoms, 50 k-points, bands at 4 k-points): 13 s on 16 vCPUs (AMD EPYC).", "Our DFT code, r²SCAN DFPT Γ-point phonons, permittivity and Born charges with their ground state (27 atoms, 24 k-points, further k-points of its own for the field's response): 2.1 min on 16 vCPUs (AMD EPYC).", "pydefect, finite-size charge corrections, 71 runs: 2 to 4 s each on 4 vCPUs, summing to 3.4 min.", "Its runs, timed or not, include those on the perfect crystal, and any on an element, but not those behind its hull of competing phases."]}}